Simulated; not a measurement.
{"formula": "GaHfF5", "space_group": "C2/c", "property": "electronic permittivity and Born charges", "method": {"name": "HSE06 perturbation theory, with the ions held, on the structure from r²SCAN", "program": "dft", "known_error": "In our tests of HSE06 on 19 crystals without moments, the electronic permittivity was typically 2% from the measured one, and at worst 35% too low."}, "notes": ["The indices and the reflectance, at normal incidence, hold well below the gap and above the vibrations, and the polarisability is by Clausius and Mossotti's relation. A single permittivity is a mean over directions, and the single index and the reflectance follow from the mean electronic permittivity. The principal indices are listed lowest first, and the birefringence is their spread.", "Tensors have x along a and y in the plane of a and b, and a Born tensor is that of the atom at its site's listed position, with a row for each direction of the field. An element's sites are numbered in the structure's order.", "The values leave out spin–orbit coupling.", "The remaining notes are on the crystal's structure and ground state.", "The gap of a halide in r²SCAN is typically 25 to 35% too narrow, by our tests."], "caution": "Some of these results are doubtful; see the notes after them.", "values": {"electronic_permittivity": 2.45, "refractive_index": 1.56, "principal_refractive_indices": [1.552, 1.56, 1.582], "birefringence": 0.03, "reflectance_below_the_gap": 0.048, "electronic_polarisability_Å3_per_formula_unit": 9.46, "electronic_permittivity_tensor": [[2.44, 0, 0.05], [0, 2.43, 0], [0.05, 0, 2.47]], "born_charges_e": [{"site": "Ga", "mean": 1.75, "tensor": [[1.54, 0, 0.42], [0, 1.92, 0], [0.24, 0, 1.8]]}, {"site": "Hf", "mean": 4.91, "tensor": [[5.03, -0.41, -0.02], [0.01, 4.85, 0.33], [0.34, 0.2, 4.84]]}, {"site": "F1", "mean": -1.3, "tensor": [[-0.67, 0, 0.38], [0, -0.84, 0], [0.36, 0, -2.38]]}, {"site": "F2", "mean": -1.36, "tensor": [[-0.67, 0.17, 0.13], [0.06, -2.29, -0.75], [0.08, -0.86, -1.13]]}, {"site": "F3", "mean": -1.32, "tensor": [[-2.29, -0.24, -0.51], [-0.21, -0.68, -0.04], [-0.55, 0, -1.0]]}]}, "structure": {"cell": {"a": 8.236, "b": 7.667, "c": 7.874, "beta": 101.73}, "sites": [["Ga", "4e", 0, 0.4652, 0.25], ["Hf", "4a", 0, 0, 0], ["F", "4e", 0, 0.9165, 0.25], ["F", "8f", 0.0661, 0.2351, 0.0988], ["F", "8f", 0.235, 0.0642, 0.5301]], "relaxed_in": "r²SCAN", "starting_structure": "a calculated one from the Alexandria database"}, "ground_state": {"method": "r²SCAN", "program": "dft", "energy_above_hull_meV_per_atom": 158, "magnetic_order": "none"}, "notes_on_the_results": {"notes": ["The structure's stability wasn't tested in HSE06. In r²SCAN a vibration at Γ is imaginary, at 46i cm⁻¹.", "The remaining notes are on the crystal's structure and ground state.", "The crystal's relaxation moved far from the starting structure."]}, "run_times": {"this_property": ["HSE06 single point (14 atoms, 12 k-points): 20 s on 16 vCPUs (Intel Xeon).", "HSE06 DFPT permittivity and Born charges with their ground state (14 atoms, 12 k-points, further k-points of its own for the field's response): 75 s on 16 vCPUs (Intel Xeon).", "Together these used 25 vCPU-minutes."]}}